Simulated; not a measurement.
{"formula": "Li(NH3)B3H8", "space_group": "Cc", "property": "spin–orbit splittings at the band edges", "method": {"name": "r²SCAN with spin–orbit coupling", "program": "dft", "known_error": "In our tests on 11 semiconductors with no atom heavier than tellurium, r²SCAN's split-off energies were typically 5% under the measured ones (in Carrier and Wei, arXiv:cond-mat/0403409), while its gaps are usually too narrow, and its spin splittings have had only one test against measurement (Sakano et al., arXiv:1205.3005)."}, "notes": ["The bands, and so the gap, were made self-consistent with spin–orbit coupling, with no atom moved.", "Coordinates of k are in the reciprocal axes of the conventional cell.", "The remaining notes are on the crystal's structure and ground state.", "The gap in r²SCAN+rVV10 is typically 20 to 30% too narrow, by our tests."], "values": {"r²SCAN_gap_without_the_coupling_eV": 6.62, "r²SCAN_gap_with_the_coupling_eV": 6.62, "valence_top_at": "zone-boundary point k = (0.5, 0.5, −0.5)", "conduction_bottom_at": "zone-boundary point k = (0.5, 0.5, 0)", "valence_spin_splitting_meV": 0, "valence_spin_splitting_coefficient_α_eV_Å": "under 0.05", "conduction_spin_splitting_meV": 0, "conduction_spin_splitting_coefficient_α_eV_Å": "under 0.05"}, "structure": {"cell": {"a": 8.288, "b": 8.709, "c": 7.927, "beta": 109.76}, "sites": [["Li", "4a", 0, 0.1104, 0], ["B", "4a", 0.0521, 0.2383, 0.6235], ["B", "4a", 0.1317, 0.0704, 0.7589], ["B", "4a", 0.4072, 0.4011, 0.1602], ["N", "4a", 0.477, 0.1698, 0.5581], ["H", "4a", 0.065, 0.2408, 0.4767], ["H", "4a", 0.067, 0.3591, 0.6999], ["H", "4a", -0.0022, 0.3496, 0.1901], ["H", "4a", 0.1864, 0.0414, 0.2055], ["H", "4a", 0.1858, 0.0771, 0.9204], ["H", "4a", 0.2177, 0.1772, 0.7226], ["H", "4a", 0.332, 0.5063, 0.5473], ["H", "4a", 0.3339, 0.382, 0.2667], ["H", "4a", 0.3604, 0.1234, 0.4909], ["H", "4a", 0.3703, 0.2771, 0.0727], ["H", "4a", 0.5637, 0.1026, 0.528]], "relaxed_in": "r²SCAN+rVV10", "starting_structure": "a measured one from the Crystallography Open Database"}, "ground_state": {"method": "r²SCAN+rVV10", "program": "dft", "energy_above_hull_meV_per_atom": 78, "magnetic_order": "none"}, "notes_on_the_results": {"notes": ["Without the coupling, neither edge is a threefold level that lies clear of the other bands, so no split-off energy is given.", "Spins at the valence edge: the band's two branches lie within 1 meV of each other. Near the zone-boundary point k = (0.5, 0.5, −0.5) they have no splitting that is linear in k, or one with a coefficient under 0.05 eV Å.", "Spins at the conduction edge: the band's two branches lie within 1 meV of each other. Near the zone-boundary point k = (0.5, 0.5, 0) they have no splitting that is linear in k, or one with a coefficient under 0.05 eV Å.", "The remaining notes are on the crystal's structure and ground state.", "Its volume ends 11% smaller than in the measured structure from which it began. The calculation leaves out thermal and zero-point expansion."]}, "run_times": {"this_property": ["r²SCAN single point (32 atoms, 45 k-points): 11 s on 4 vCPUs (AMD EPYC).", "r²SCAN single point (32 atoms, 144 k-points): 9 s on 16 vCPUs (AMD EPYC).", "r²SCAN single point with band energies, 2 runs (32 atoms, 45 k-points): 7 s (bands at 54 k-points) and 13 s (bands at 106 k-points) on 16 vCPUs (AMD EPYC).", "r²SCAN+SOC single point with band energies (32 atoms, 45 k-points, with a search for the band edges over many further k-points): 30 s on 16 vCPUs (AMD EPYC).", "Together these used 16 vCPU-minutes."]}}